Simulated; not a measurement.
{"formula": "Pt4Zn", "space_group": "I4/m", "property": "optical response and colour of a metal", "method": {"name": "r²SCAN", "program": "dft", "known_error": "In our tests on 21 metals, its reflectance near 633 nm missed the measured one by 4 percentage points in the median, but by 19 to 28 in copper, TiN and AuAl₂, and in an earlier test by 38 in VN."}, "notes": ["The spectrum is that of independent particles, without local fields or spin–orbit coupling. The free electrons' damping isn't calculated, but taken as 0.1 eV. The transitions between bands are smeared by 0.1 eV, and their lifetimes, which would smooth peaks and dips, are left out.", "A reflectance is a flat surface's at normal incidence, and the colour is that of its mirror reflection in daylight. They and ε are means over polarisations. The film is free-standing and has that mean ε, and the sunlight is AM1.5G. The sphere is far smaller than the wavelength, and a value for a range is a mean over photon energy.", "The lowest plasmon is taken as the first energy at which ε₁ rises through zero with an ε₂ under 2, or under 5 if that zero is sharp."], "structure": {"cell": {"a": 6.163, "c": 3.939}, "sites": [["Pt", "8h", 0.1993, 0.3932, 0], ["Zn", "2a", 0, 0, 0]], "relaxed_in": "r²SCAN", "starting_structure": "a calculated one from the Alexandria database"}, "values": {"unscreened_plasma_energy_of_free_electrons_eV": 3.51, "least_unscreened_plasma_energy_over_polarisations_eV": 3.28, "polarisation_of_plasmon_and_onset": "none, as they are those of the mean ε", "lowest_plasmon_eV": null, "interband_onset_eV": null, "reflectance_percent": {"450 nm": 67, "550 nm": 69, "633 nm": 68, "650 nm": 68}, "permittivity_at_633_nm": {"ε1": -11, "ε2": 39}, "interband_ε2": {"0.5 eV": 88, "0.75 eV": 61, "1 eV": 46, "1.25 eV": 47, "1.5 eV": 49, "2 eV": 38, "3 eV": 13, "5 eV": 5.6}, "plasmonic_quality_−ε1/ε2_at_633_nm": 0.27, "colour_CIELAB": {"L*": 86, "a*": -1, "b*": 2, "C*": 2}, "sunlight_absorbed_by_an_opaque_piece_percent": 33, "daylight_through_a_10_nm_film_percent": 12, "width_of_hyperbolic_range_eV": 0.0, "absorption_of_a_small_sphere_in_water_um2_per_um3": {"400 to 700 nm": 11, "700 to 1350 nm": 3.0}, "mean_interband_ε2_from_800_to_2500_nm": 55}, "ground_state": {"method": "r²SCAN", "program": "dft", "energy_above_hull_meV_per_atom": 49, "magnetic_order": "none"}, "notes_on_the_results": {"notes": ["The free electrons' plasma energy is 3.51 eV (3.6 across c and 3.3 along c). The mean ε₁ first rises through zero at 0.91 eV, but with an ε₂ of 51 that is too damped to count as a plasmon. The mean ε has no plasmon up to 24 eV.", "The mean ε₂ of the transitions between bands is already over 1 at 0.3 eV, the lowest energy that is looked at, so no onset is given.", "At 633 nm, depending on the polarisation, it reflects 67% across c and 72% along c, a contrast of 5 points.", "The absorption of a small sphere of it in water has no strong, clear peak between 0.5 and 5 eV, but rises to 81 μm² per μm³ by 5 eV. The sphere's plasmon needs ε₁ near −3.5 and a small ε₂.", "From 1.57 eV to 1.62 eV, ε₁ is negative for one polarisation and positive for another. But to count as hyperbolic it has to be larger in size than ε₂ in both, and no such range is 0.05 eV wide. Within that stretch it comes nearest at 1.60 eV, where ε is −1.4 + 46i across c and 1.5 + 54i along c."]}, "run_times": {"this_property": ["r²SCAN single point with independent-particle optics (5 atoms, 768 k-points, 384-point k-mesh for the optics, 87 bands, k·p interpolation between the k-points): 53 s on 4 vCPUs (AMD EPYC)."]}}